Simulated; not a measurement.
{"formula": "Ba2BiSe4", "space_group": "Pbam", "property": "orbital make-up of the electronic states", "method": {"name": "r²SCAN+rVV10, with Löwdin's projections of the states", "program": "our DFT code", "known_error": "In our tests on 61 crystals, our DFT code and VASP agreed within 0.05 eV on a centre and 1 point on a share nine times in ten, but another choice of orbitals often changes a share by 10 to 60% of itself, and typically moves a centre by 0.1 eV, or by 0.3 for an early metal's d and 0.7 for a metal's p."}, "notes": ["Our DFT code projects the states on free atoms' orbitals, made orthogonal by Löwdin's method, and our own script averages over energy, so counts and shares are approximate.", "A shell's centre is the mean energy of the middle 80% of its filled states, over all its element's atoms, and its marks are the means around their 10% and 90% points. Its count includes its share of the bonds, so a formally empty shell has one too.", "Energies are from the Fermi level, and states are counted down to −17 eV. A shell may have gaps between its marks, so its centre is a mean and needn't be a level. Weight in a distant band can pull a mark far out, and the centre too.", "Densities of states are of both spins, and are converged to about 5%, except beside narrow peaks and in dips. Those at the Fermi level are averaged over about 0.1 eV, so beside a steep edge they take in its tail.", "The rest of the states lies in shells that aren't named, such as most elements' outer s, or in no orbital, as between the atoms. Most metals' empty p shells aren't projected on, so their neighbours' counts and shares take in part of that weight.", "The empty d shell of Ba is projected on for the shares, and not for the counts.", "The d shell of Ba is wide enough to take in part of the neighbours' states, so its weight at the Fermi level can be too high.", "These states are calculated without spin–orbit coupling, which would split Ba 5p, Bi 6p and Se 4p."], "values": {"filled_shells": {"Ba 5p": {"electrons_per_atom": 6.0, "centre_eV": -12.13, "lower_mark_eV": -12.9, "upper_mark_eV": -11.1}, "Bi 6s": {"electrons_per_atom": 1.9, "centre_eV": -10.31, "lower_mark_eV": -13.2, "upper_mark_eV": -5.6}, "Bi 6p": {"electrons_per_atom": 2.3, "centre_eV": null, "lower_mark_eV": null, "upper_mark_eV": -2.0}, "Se 4p": {"electrons_per_atom": 5.0, "centre_eV": -1.46, "lower_mark_eV": -3.4, "upper_mark_eV": -0.5}}, "states_at_the_fermi_level_per_eV_per_atom": 0.66, "mean_states_per_eV_per_atom_in_ranges_from_the_fermi_level": {"−1.5 to 0 eV": 1.28, "−0.3 to 0 eV": 0.42, "0 to 0.3 eV": 0.41, "0 to 1.5 eV": 0.095}, "shares_at_the_fermi_level_percent": {"Se 4p": 81, "Bi 6s": 9, "Ba 5d": 6, "Bi 6p": 1, "the rest": 2}, "states_at_the_fermi_level_per_eV_per_atom_of_its_element": {"Ba 5d": 0.13, "Bi 6s": 0.43, "Bi 6p": 0.067, "Se 4p": 0.93}}, "structure": {"cell": {"a": 8.201, "b": 12.395, "c": 4.507}, "sites": [["Ba", "4g", 0.0911, 0.3217, 0], ["Bi", "2b", 0, 0, 0.5], ["Se", "4g", 0.2184, 0.0604, 0], ["Se", "4h", 0.1329, 0.7903, 0.5]], "relaxed_in": "r²SCAN+rVV10", "starting_structure": "a calculated one from the Alexandria database"}, "ground_state": {"method": "r²SCAN+rVV10", "program": "our DFT code", "energy_above_hull_meV_per_atom": 116, "magnetic_order": "none"}, "notes_on_the_results": {"notes": ["Part of Bi 6p lies far down, among the s bands, which pull its lower mark down to −11.0 eV, and can pull its centre too, which comes out at −3.72 eV, so neither is given as a value.", "Within 1.5 eV of the Fermi level the density of states, per eV and atom and averaged over about 0.1 eV, is highest (2.05) at −1.25 eV. It stays above half of that from −1.48 to −0.48 eV. Within 1.5 eV of the Fermi level it is lowest (0.000) at +1.20 eV."]}, "run_times": {"this_property": ["Our DFT code, r²SCAN+rVV10 single point with density of states, 2 runs (14 atoms, 120 k-points, 720-point k-mesh for the density of states): 1.7 to 1.9 min each on 16 vCPUs (Intel Xeon).", "Of these, the runs added for the analysis of the shells (methods run: r²SCAN+rVV10) used 27 vCPU-minutes.", "Of these, the runs added for the analysis of the Fermi level (methods run: r²SCAN+rVV10) used 31 vCPU-minutes.", "A calculation may also rest on runs that weren't added for it."]}}